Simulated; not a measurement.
{"material": "amorphous SiO₂/largely crystalline HfO₂ with an oxide layer of 75% Gd and 25% In", "family": "dipole layers between amorphous silica and largely crystalline hafnia", "design": {"dopant": "Gd", "codopant": "In", "share": 25}, "added_cations_1e14_per_cm2": {"Gd": 5.44, "In": 1.81}, "method": "Learned potentials made this structure. NEP89 quenched the two films, and PET-MAD relaxed them, and then, with every mass set to 25 u, melted the middle of the stack at 5000 K, held it at 3200 K for 4.5 ps, cooled it to 1400 K in 9 ps and then to 100 K, and relaxed it. r²SCAN in VASP at 420 eV (PAW, Γ point, dipole correction) then relaxed it for up to 12 steps, towards 0.12 eV/Å. Atoms tagged 0 stayed where the potentials put them, and those tagged 2 moved as one body. A threshold shift is the vacuum step of a blank, which is the same stack with a layer of HfO₂, less this stack's. The learned potential is poor for open 4f shells, so it melted Y in place of Gd, and only the DFT relaxation tells the two apart. There Gd is trivalent, with its 4f electrons held in the core, so their levels are left out of the gap. Our DFT code has no PAW file of Eu, Gd or Yb with 4f in the core, so VASP calculated these cells. The undoped ones are our DFT code's.", "check_against_measurements": "This method missed its check: for six elements, differences between mean shifts were 0.32 V off, where 0.25 was allowed and predicting no change gives 0.44. That supports a large change's direction, and not its size. The other quantities are unchecked. Measured with Gd alone, in other stacks: about −0.35 V from a cap of unknown dose, though +0.11 V without the gate's silicon overlayer (Caraveo-Frescas et al., Applied Physics Letters, 2012). No measured shift was compared for In.", "limits": "There is no silicon channel, gate metal or fixed charge, and the layer was put at the interface by hand. The potentials have no explicit long-range electrostatics. PET-MAD's energies favour large dipoles more than r²SCAN's do, so it probably exaggerates differences between layers. The slab's free faces can set its gap. The melt's height is fixed by an assumed volume for each oxide, which the added thickness mostly repeats.", "note": "This is one small glass. Its step scatters from glass to glass by 0.6 to 1.2 V, depending on the layer, so only the mean of many is a prediction. A state's shares are of its weight inside VASP's PAW spheres, and another division would give other shares.", "zero_of_the_shifts": "The blank only adds HfO₂ to HfO₂, which should shift nothing, yet its vacuum step lies 0.26 ± 0.05 V from that of the stack with no layer, for an unknown cause. So the zero of these shifts is unsure by about that much, and those from the blank were mostly more negative than the measured ones.", "threshold_shift_of_all_cells_V": {"mean": -0.324, "standard_error": 0.075, "cells": 127, "mean_from_the_stack_with_no_layer": -0.064}, "r2SCAN": {"vacuum_step_hafnia_less_silica_eV": -0.11, "slab_gap_eV": 3.57, "highest_filled_state_shares": {"O": 0.93, "Si": 0.0, "Hf": 0.04, "In": 0.0, "Gd": 0.02}, "lowest_empty_state_shares": {"O": 0.42, "Si": 0.07, "Hf": 0.11, "In": 0.31, "Gd": 0.09}, "threshold_shift_V": -1.449, "largest_force_left_eV_per_angstrom": 0.071, "dopants": {"Gd": {"effective_coordination_number": 5.71, "oxygen_bond_angstrom": 2.319, "share_of_its_oxygens_on_Si": 0.46, "share_of_its_oxygens_on_Hf": 0.61}, "In": {"effective_coordination_number": 3.93, "oxygen_bond_angstrom": 2.07, "share_of_its_oxygens_on_Si": 0.5, "share_of_its_oxygens_on_Hf": 0.5}}, "Si_O_Si_bridges": 40, "oxygens_on_one_Si": 15, "O_O_bonds": 0}, "structure_from_the_learned_potentials": {"cell_angstrom": [10.5, 10.5, 29.0], "elements": "O O Si O O O O Si Si O O Si O O O Si O O Si Si Si O O Si O O O Si O O Si Si O O O O O Si Si O O O Si Si O O Si O O Si O O O O O O O O O Si O Si Si O O O O Si Si O O Si O Hf O Hf O Hf Hf O O Hf Hf O O O O Hf O O O O O O O Hf O Hf O Hf O Hf O O Hf O O Hf O O O Hf O Hf O O O O O Hf O O O Hf O O O O Hf Hf O Hf Hf Hf O O O Hf O O O O O Hf In O Gd Gd O O Gd O O In O Gd O O O O Gd Gd O O", "tags": "01110100010100111001001000001100110001001010111011101010000110101111011111221112112122221122211211111212211122222222111112111212122112122221122211111111111111111111", "positions_angstrom": [[2.293, 9.936, 7.03], [7.644, 0.613, 10.009], [5.447, 7.927, 12.939], [2.939, 5.349, 10.638], [10.026, 10.475, 7.235], [1.477, 9.569, 14.326], [7.614, 9.796, 5.927], [3.198, 8.731, 6.436], [0.568, 2.601, 8.503], [5.112, 2.043, 12.387], [9.346, 1.275, 5.138], [4.119, 1.569, 11.164], [1.461, 1.271, 8.511], [9.196, 4.045, 5.27], [6.124, 4.384, 11.901], [7.352, 6.432, 9.16], [6.481, 8.765, 12.079], [6.15, 9.936, 8.082], [1.002, 10.329, 7.93], [7.652, 4.469, 11.456], [3.392, 6.002, 7.312], [3.493, 7.612, 7.589], [8.39, 5.558, 12.425], [0.441, 7.893, 5.636], [5.853, 1.203, 6.12], [0.282, 7.858, 7.277], [1.754, 5.787, 7.379], [6.083, 5.442, 6.578], [7.91, 7.8, 9.58], [4.965, 0.464, 10.294], [0.398, 6.431, 8.088], [9.341, 2.633, 6.059], [7.676, 5.097, 9.935], [3.719, 2.84, 10.213], [2.081, 8.043, 5.364], [0.166, 2.857, 6.961], [4.703, 9.292, 5.954], [3.013, 4.142, 9.58], [6.062, 10.117, 6.466], [10.09, 9.16, 5.054], [2.02, 6.416, 12.894], [6.029, 2.026, 8.581], [2.973, 6.646, 11.586], [9.2, 10.286, 5.83], [0.804, 9.416, 9.287], [1.477, 3.779, 9.141], [8.864, 1.664, 10.631], [9.614, 5.577, 7.492], [8.273, 2.994, 11.378], [5.316, 3.533, 13.041], [9.753, 2.302, 9.422], [6.267, 6.156, 8.021], [6.27, 6.693, 13.737], [4.55, 5.86, 6.111], [2.868, 0.834, 11.838], [10.116, 6.56, 5.124], [7.469, 5.895, 5.804], [5.995, 3.833, 6.582], [8.076, 2.392, 7.039], [6.184, 0.576, 9.263], [4.599, 8.906, 13.943], [9.087, 5.544, 5.915], [10.042, 1.882, 17.069], [3.85, 4.76, 8.282], [9.47, 0.605, 11.631], [2.412, 7.947, 10.789], [4.46, 7.046, 12.0], [0.886, 8.201, 10.339], [6.465, 2.39, 7.064], [9.933, 0.807, 18.246], [0.4, 6.765, 9.632], [7.89, 6.444, 13.724], [6.211, 4.558, 20.178], [8.129, 8.736, 19.745], [4.654, 0.499, 21.936], [8.146, 1.76, 23.515], [5.864, 3.502, 17.182], [1.047, 0.255, 19.524], [2.611, 5.113, 14.445], [6.392, 2.912, 23.944], [2.772, 9.845, 20.334], [8.022, 8.991, 15.981], [9.892, 4.346, 22.413], [1.884, 3.419, 15.063], [4.653, 5.748, 21.931], [9.899, 0.47, 23.889], [1.143, 0.504, 21.932], [4.648, 7.008, 23.512], [10.048, 9.444, 20.33], [1.0, 6.124, 15.418], [9.902, 8.161, 23.942], [8.149, 8.476, 22.129], [4.651, 8.475, 22.124], [4.859, 1.641, 18.989], [9.866, 4.348, 20.217], [4.647, 1.761, 23.515], [0.404, 3.233, 17.532], [4.631, 10.367, 19.719], [8.145, 9.131, 17.891], [1.297, 3.942, 19.386], [0.558, 1.176, 15.962], [1.144, 1.761, 23.514], [2.94, 7.145, 19.775], [1.143, 3.228, 22.122], [1.145, 7.012, 23.509], [4.748, 8.978, 18.361], [8.782, 2.607, 16.353], [4.852, 6.569, 20.008], [6.403, 0.47, 23.887], [4.646, 3.222, 22.12], [2.895, 5.719, 23.874], [9.899, 9.598, 22.416], [8.142, 5.754, 21.932], [2.894, 4.342, 22.41], [8.143, 3.227, 22.124], [1.138, 5.752, 21.929], [6.457, 9.75, 20.354], [3.128, 4.38, 20.24], [6.794, 7.143, 19.869], [1.21, 9.65, 16.453], [2.194, 0.477, 17.785], [2.896, 8.158, 23.94], [1.443, 2.091, 19.812], [4.723, 3.588, 18.85], [0.941, 5.864, 18.448], [6.397, 5.719, 23.888], [9.386, 7.054, 19.84], [6.396, 8.16, 23.946], [2.403, 2.142, 16.464], [6.402, 9.594, 22.418], [8.154, 0.503, 21.934], [0.889, 7.483, 19.86], [8.149, 5.431, 19.727], [6.395, 4.345, 22.415], [8.257, 5.653, 15.085], [9.894, 2.912, 23.942], [2.896, 0.469, 23.882], [8.148, 7.008, 23.516], [2.895, 2.91, 23.94], [1.026, 8.664, 18.327], [6.86, 0.13, 15.749], [1.148, 8.478, 22.118], [9.893, 5.72, 23.884], [2.899, 9.594, 22.415], [6.794, 2.174, 15.902], [2.96, 3.554, 17.811], [0.408, 7.795, 13.875], [2.786, 6.671, 17.407], [6.183, 3.485, 14.418], [3.904, 4.246, 13.213], [6.152, 5.583, 16.241], [10.451, 8.336, 11.637], [3.939, 5.788, 15.7], [3.157, 10.465, 13.611], [8.106, 5.372, 17.772], [9.889, 5.032, 16.544], [3.677, 0.895, 15.463], [2.831, 8.502, 16.297], [10.024, 8.691, 15.853], [6.454, 7.837, 16.128], [8.411, 9.202, 11.383], [4.816, 9.418, 16.241], [8.62, 7.906, 13.715], [4.774, 5.76, 18.225]]}, "structure_after_r2SCAN": {"cell_angstrom": [10.5, 10.5, 29.0], "elements": "O O Si O O O O Si Si O O Si O O O Si O O Si Si Si O O Si O O O Si O O Si Si O O O O O Si Si O O O Si Si O O Si O O Si O O O O O O O O O Si O Si Si O O O O Si Si O O Si O Hf O Hf O Hf Hf O O Hf Hf O O O O Hf O O O O O O O Hf O Hf O Hf O Hf O O Hf O O Hf O O O Hf O Hf O O O O O Hf O O O Hf O O O O Hf Hf O Hf Hf Hf O O O Hf O O O O O Hf In O Gd Gd O O Gd O O In O Gd O O O O Gd Gd O O", "tags": "01110100010100111001001000001100110001001010111011101010000110101111011111221112112122221122211211111212211122222222111112111212122112122221122211111111111111111111", "positions_angstrom": [[2.293, 9.936, 7.03], [7.647, 0.633, 10.001], [5.422, 7.951, 12.884], [2.933, 5.331, 10.627], [10.026, 10.475, 7.235], [1.386, 9.583, 14.311], [7.614, 9.796, 5.927], [3.198, 8.731, 6.436], [0.568, 2.601, 8.503], [5.108, 2.017, 12.373], [9.346, 1.275, 5.138], [4.106, 1.542, 11.159], [1.461, 1.271, 8.511], [9.196, 4.045, 5.27], [6.114, 4.346, 11.864], [7.327, 6.422, 9.185], [6.429, 8.898, 12.106], [6.15, 9.936, 8.082], [1.002, 10.329, 7.93], [7.646, 4.447, 11.44], [3.392, 6.002, 7.312], [3.493, 7.612, 7.589], [8.372, 5.553, 12.39], [0.441, 7.893, 5.636], [5.853, 1.203, 6.12], [0.282, 7.858, 7.277], [1.754, 5.787, 7.379], [6.083, 5.442, 6.578], [7.878, 7.788, 9.618], [4.951, 0.45, 10.273], [0.398, 6.431, 8.088], [9.341, 2.633, 6.059], [7.673, 5.068, 9.913], [3.712, 2.816, 10.204], [2.081, 8.043, 5.364], [0.166, 2.857, 6.961], [4.703, 9.292, 5.954], [3.018, 4.126, 9.58], [6.062, 10.117, 6.466], [10.09, 9.16, 5.054], [2.114, 6.443, 12.882], [6.029, 2.026, 8.581], [3.024, 6.647, 11.544], [9.2, 10.286, 5.83], [0.805, 9.409, 9.273], [1.484, 3.777, 9.122], [8.873, 1.664, 10.625], [9.614, 5.577, 7.492], [8.294, 2.986, 11.386], [5.306, 3.513, 13.018], [9.75, 2.312, 9.41], [6.267, 6.156, 8.021], [6.256, 6.713, 13.656], [4.55, 5.86, 6.111], [2.848, 0.809, 11.817], [10.116, 6.56, 5.124], [7.469, 5.895, 5.804], [5.995, 3.833, 6.582], [8.076, 2.392, 7.039], [6.185, 0.576, 9.268], [4.482, 8.826, 13.901], [9.087, 5.544, 5.915], [10.012, 1.791, 16.969], [3.85, 4.76, 8.282], [9.503, 0.612, 11.614], [2.447, 7.925, 10.714], [4.537, 7.055, 11.851], [0.911, 8.193, 10.325], [6.465, 2.39, 7.064], [9.938, 0.61, 18.058], [0.389, 6.763, 9.627], [7.87, 6.466, 13.671], [6.143, 4.428, 20.128], [8.038, 8.602, 19.719], [4.567, 0.379, 21.859], [8.059, 1.641, 23.438], [5.781, 3.389, 17.165], [0.975, 0.133, 19.474], [2.609, 5.077, 14.417], [6.305, 2.792, 23.866], [2.69, 9.752, 20.273], [7.962, 8.937, 15.984], [9.805, 4.227, 22.335], [1.91, 3.388, 15.062], [4.566, 5.629, 21.853], [9.812, 0.35, 23.812], [1.056, 0.384, 21.854], [4.561, 6.888, 23.435], [9.971, 9.329, 20.259], [1.024, 6.07, 15.392], [9.814, 8.042, 23.865], [8.062, 8.357, 22.051], [4.564, 8.356, 22.046], [4.777, 1.514, 18.923], [9.775, 4.243, 20.161], [4.56, 1.641, 23.438], [0.353, 3.126, 17.492], [4.548, 10.249, 19.671], [8.048, 9.049, 17.882], [1.217, 3.84, 19.35], [0.565, 1.143, 15.863], [1.056, 1.642, 23.436], [2.83, 7.017, 19.763], [1.056, 3.108, 22.045], [1.058, 6.892, 23.431], [4.618, 8.782, 18.37], [8.736, 2.516, 16.285], [4.763, 6.5, 19.956], [6.316, 0.351, 23.809], [4.559, 3.103, 22.043], [2.808, 5.599, 23.797], [9.812, 9.479, 22.338], [8.055, 5.634, 21.854], [2.807, 4.222, 22.332], [8.056, 3.108, 22.047], [1.05, 5.632, 21.851], [6.364, 9.627, 20.291], [3.035, 4.234, 20.204], [6.716, 7.026, 19.816], [1.113, 9.613, 16.444], [2.158, 0.396, 17.74], [2.809, 8.039, 23.863], [1.256, 1.981, 19.727], [4.654, 3.48, 18.829], [0.84, 5.748, 18.398], [6.31, 5.599, 23.811], [9.299, 6.938, 19.775], [6.309, 8.041, 23.868], [2.378, 2.079, 16.439], [6.315, 9.474, 22.34], [8.067, 0.384, 21.856], [0.791, 7.371, 19.819], [8.061, 5.316, 19.682], [6.308, 4.226, 22.337], [8.266, 5.702, 15.035], [9.807, 2.793, 23.865], [2.809, 0.35, 23.805], [8.061, 6.889, 23.439], [2.808, 2.791, 23.863], [0.988, 8.549, 18.283], [6.822, 0.059, 15.709], [1.061, 8.359, 22.041], [9.806, 5.6, 23.807], [2.812, 9.475, 22.338], [6.732, 2.099, 15.872], [2.896, 3.456, 17.808], [0.408, 7.748, 13.87], [2.703, 6.633, 17.38], [6.17, 3.481, 14.4], [3.892, 4.223, 13.168], [6.124, 5.489, 16.205], [10.504, 8.326, 11.633], [3.919, 5.743, 15.664], [3.082, 10.444, 13.609], [8.035, 5.266, 17.731], [9.876, 4.97, 16.522], [3.679, 0.886, 15.428], [2.721, 8.471, 16.222], [9.954, 8.622, 15.835], [6.402, 7.786, 16.09], [8.429, 9.189, 11.44], [4.739, 9.344, 16.224], [8.594, 7.928, 13.609], [4.696, 5.639, 18.212]]}, "run_times": ["melt and quench of 2 cells with the learned potential PET-MAD, 64 runs (164 atoms): 2,525 to 8,018 s each on 4 vCPUs (AMD EPYC, Intel Xeon).", "r²SCAN relaxation in VASP, 128 runs (164 atoms): 1,011 to 12,956 s each on 16 vCPUs (AMD EPYC, Intel Xeon).", "HSE06 single point in VASP, 4 runs (164 atoms): 1,352 to 2,880 s each on 16 vCPUs (AMD EPYC)."]}